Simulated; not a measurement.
{"formula": "UTe4Br5", "space_group": "P-1", "property": "Bader charges", "method": {"name": "r²SCAN+rVV10, with Bader's analysis of the density", "program": "our DFT code", "known_error": "In our tests on over 100 crystals, our DFT code's and VASP's mean charges of an element differed by 0.01 e in the median, and by about 0.3 e at most, in perchlorates, where our DFT code's match a calculation with all the electrons."}, "notes": ["Sites are numbered by element in the order of the structure's list, and are given only where an element's atoms differ by 0.05 e or more.", "A Bader charge is not an oxidation state: in a salt it's usually smaller, and in an alloy it also counts how the atoms share the space.", "Our own script averages the atoms' charges, and gives any maximum of the density on a bond between two like atoms of a non-metal or metalloid to those atoms.", "The values leave out spin–orbit coupling.", "The remaining notes are on the crystal's structure and ground state.", "A partly filled 5f shell has several states in r²SCAN, and a calculation can end in one that is up to 0.1 eV per atom above the lowest, with another gap and another ranking of the magnetic orders.", "The ground state's moments on uranium are the spins alone, without the orbital moments that spin–orbit coupling brings. The real moments on uranium, and their order, may be quite different, or they may vanish.", "r²SCAN puts the filled 5f levels of uranium too high and the empty ones too low, so the real gap may be much wider than r²SCAN's, as it was by 1.5 to 2 eV in our tests of three dioxides.", "With spin–orbit coupling a gap in r²SCAN+rVV10 is usually too narrow, so it needn't be nearer the real one than the gap without.", "r²SCAN+rVV10 can choose the wrong magnetic order, or give one to a crystal that really has none."], "caution": "The crystal's structure or ground state is in some doubt; see the notes after the results.", "structure": {"cell": {"a": 9.045, "b": 12.022, "c": 13.679, "alpha": 81.3, "beta": 75.89, "gamma": 78.96}, "sites": [["U", "2i", 0.0787, 0.283, 0.2608], ["U", "2i", 0.3748, 0.8057, 0.8042], ["Te", "2i", 0.0037, 0.7907, 0.1358], ["Te", "2i", 0.0023, 0.8511, 0.3132], ["Te", "2i", 0.2308, 0.3549, 0.7993], ["Te", "2i", 0.2283, 0.6746, 0.3857], ["Te", "2i", 0.3421, 0.3222, 0.5903], ["Te", "2i", 0.3815, 0.6057, 0.1967], ["Te", "2i", 0.4099, 0.8349, 0.3922], ["Te", "2i", 0.4626, 0.217, 0.8801], ["Br", "2i", -0.0052, 0.4875, 0.3602], ["Br", "2i", 0.0333, 0.8588, 0.8503], ["Br", "2i", 0.0394, 0.1332, 0.4322], ["Br", "2i", 0.1275, 0.4205, 0.0852], ["Br", "2i", 0.2633, 0.6693, 0.6846], ["Br", "2i", 0.291, 0.937, 0.9702], ["Br", "2i", 0.3408, 0.1144, 0.182], ["Br", "2i", 0.3595, 0.9739, 0.6453], ["Br", "2i", 0.3563, 0.3222, 0.3249], ["Br", "2i", 0.3764, 0.617, 0.9381]], "relaxed_in": "r²SCAN+rVV10", "starting_structure": "a measured one from the Crystallography Open Database"}, "values": {"mean_charges_e": {"U": 2.21, "Te": 0.19, "Br": -0.59}, "charges_of_unlike_sites_e": {"Te1": 0.14, "Te2": 0.17, "Te3": 0.26, "Te4": 0.23, "Te5": 0.14, "Te6": 0.17, "Te7": 0.18, "Te8": 0.19, "Br1": -0.61, "Br2": -0.62, "Br3": -0.57, "Br4": -0.56, "Br5": -0.63, "Br6": -0.59, "Br7": -0.62, "Br8": -0.56, "Br9": -0.62, "Br10": -0.55}, "mean_basin_volumes_Å3": {"U": 19.8, "Te": 37.1, "Br": 36.4}}, "ground_state": {"method": "r²SCAN+rVV10", "program": "our DFT code", "energy_above_hull_meV_per_atom": 0, "magnetic_order": "antiferromagnetic", "kind_of_order_is_decided_in_this_method": false}, "notes_on_the_results": {"notes": ["The remaining notes are on the crystal's structure and ground state.", "The magnetic order is undecided, since the lowest states are too close to rank with confidence.", "The gap depends on the order: in r²SCAN+rVV10 and on the same k-points, another state, with a net moment of 2.0 μB per formula unit, has a gap that is 0.05 eV narrower.", "The ground state's band edges weren't searched for again with spin–orbit coupling, so its gap with that may be too wide."]}, "run_times": {"this_property": ["Our DFT code, r²SCAN+rVV10 single point with Bader charges (40 atoms, 32 k-points, spin-polarised): 21 min on 16 vCPUs (AMD EPYC)."]}}